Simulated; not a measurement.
{"formula": "ZnCr2O4", "space_group": "Fd-3m", "property": "surface energy and band edges", "of": {"face": "(3 1 1)", "terminations": ["O (out of 3 O), with Cr at 0.54 Å beneath it as cut", "2 O (out of 3 O), with O at 0.20 Å beneath it as cut"]}, "method": {"name": "r²SCAN+U (U = 1 eV on Cr) on a slab", "program": "dft"}, "notes": ["The cut shares one plane's atoms unevenly between the two sides, and a face that ends in a whole plane can have very different values.", "The cut breaks 13.9 Cr–O (1.99 to 2.00 Å) and 5.2 Zn–O (1.96 Å) bonds per nm², for the two new faces together.", "The slab's two sides differ, so its energy and stress are their means, and any pair of numbers is in the order of the terminations.", "With a U, the d or f electrons at a face may have several states, and no other was sought.", "The slab is bare and stoichiometric. A learned potential (PET-OMat) chose its cut.", "The remaining notes are on the crystal's structure and ground state.", "In our tests on oxides, the gap in r²SCAN with a U missed measured ones by 0.5 eV on average, and was about as often too wide as too narrow.", "r²SCAN+U can choose the wrong magnetic order, or give one to a crystal that really has none."], "caution": "Some of these results are doubtful; see the notes after them.", "values": {"mean_surface_energy_J_per_m2": null, "ionisation_energy_eV": null, "electron_affinity_eV": null}, "structure": {"origin_choice": 2, "cell": {"a": 8.33}, "sites": [["Zn", "8a", 0.125, 0.125, 0.125], ["Cr", "16d", 0.5, 0.5, 0.5], ["O", "32e", 0.2612, 0.2612, 0.2612]], "relaxed_in": "r²SCAN+U (U = 1 eV on Cr)", "starting_structure": "a measured one from the Crystallography Open Database", "slab": {"atoms": 196, "thickness_A": 17.6, "surface_cell": {"a": 10.22, "b": 11.79, "gamma": 107.0}}}, "ground_state": {"method": "r²SCAN+U", "program": "dft", "energy_above_hull_meV_per_atom": 0, "magnetic_order": "antiferromagnetic"}, "notes_on_the_results": {"notes": ["As cut, the slab has an electric field inside, from a polar cut or from charge that passes between its sides, and it wasn't relaxed. Another termination of this face needn't have one. Such a field tilts a slab's levels, and makes its energy depend on its thickness. So its figures are unreliable, and none is given as a value.", "The remaining notes are on the crystal's structure and ground state.", "In its magnetic order, a distortion strains the crystal by up to 0.3%, which is averaged out in the structure that is given."], "on_the_method": {"known_error": "None applies, since it gives no value."}}, "run_times": {"this_property": ["The learned potential PET-OMat, first guess at the structure, which DFT may not use (28 atoms): 11 s on 4 vCPUs (AMD EPYC).", "The learned potential PET-OMat, screening and relaxations of candidate slabs, 5 runs: from 77 s (at most 96 atoms, 1 face) to 5.1 min (at most 200 atoms, 4 faces) on 16 vCPUs (AMD EPYC), summing to 14 min.", "r²SCAN+U single point, 19 runs (spin-polarised): from 18 s (28 atoms, 105 k-points) to 20 min (84 atoms, 100 k-points, cell with vacuum) on 16 vCPUs (AMD EPYC), summing to 91 min.", "r²SCAN+U single point, 4 runs (28 atoms, spin-polarised): from 24 s (48 k-points) to 43 s (40 k-points) on 4 vCPUs (AMD EPYC), summing to 2.2 min.", "r²SCAN+U single point, 5 runs (spin-polarised, cell with vacuum): from 15 min (140 atoms, 60 k-points) to 44 min (196 atoms, 30 k-points) on 32 vCPUs, summing to 1.8 h.", "r²SCAN+U relaxation in a fixed cell, 6 runs (spin-polarised, cell with vacuum): from 44 s (56 atoms, 6 k-points, 5 steps) to 20 min (196 atoms, 6 k-points, 7 steps) on 16 vCPUs (AMD EPYC), summing to 41 min.", "r²SCAN+U relaxation in a fixed cell (140 atoms, 28 k-points, spin-polarised, cell with vacuum, 6 steps): 15 min on 32 vCPUs (AMD EPYC).", "r²SCAN+U single point with band energies (140 atoms, 60 k-points, bands at 22 k-points, spin-polarised, cell with vacuum): 20 min on 32 vCPUs (AMD EPYC).", "r²SCAN+U single point with band energies (28 atoms, 32 k-points, bands at 1 k-point, spin-polarised): 19 s on 4 vCPUs (AMD EPYC).", "r²SCAN+U single point with band energies, 2 runs (spin-polarised, cell with vacuum): 3.1 min (84 atoms, 12 k-points, bands at 22 k-points) and 22 min (196 atoms, 9 k-points, bands at 14 k-points) on 16 vCPUs (AMD EPYC).", "HSE06 single point, 3 runs (spin-polarised): from 37 s (28 atoms, 32 k-points) to 21 min (140 atoms, 4 k-points, cell with vacuum) on 16 vCPUs (AMD EPYC), summing to 26 min.", "HSE06 single point (84 atoms, 8 k-points, spin-polarised, cell with vacuum): 9.8 min on 32 vCPUs (AMD EPYC).", "Together these used 136 vCPU-hours.", "These runs were for 8 cuts of its faces together."]}}